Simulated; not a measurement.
{"formula": "Ca3SnO", "space_group": "Pm-3m", "property": "point defect", "of": {"defect": "interstitial Sn"}, "method": {"name": "DD-RSH-CAM supercell at one k-point, with the atoms held where r²SCAN left them after a search in PBEsol, and corrected for its size", "program": "VASP 6.6.1, with our DFT code for the band gap and the permittivities, and pydefect 0.10.1 for the correction", "known_error": "This sort of defect wasn't checked systematically, but donors' levels deeper than 0.1 eV were 0.4 eV from measured ones on average, and anion vacancies' 0.2 eV."}, "notes": ["Charges from +4 to −2 were calculated, in a supercell of 50 atoms whose images lie 10.8 Å apart. There, at one mean-value k-point, away from Γ, VASP relaxed 41 defect structures with PBEsol, and then, with r²SCAN, the best at each charge that the defect held. A relaxation stops, often at its first step in the second functional, once it is predicted to gain under 4 meV more in the first or 8 meV in the second, and that gain is counted. One that runs out of steps may have up to 50 meV left. The size correction (after Kumagai and Oba) uses a static permittivity of 26, from our DFT code's perturbation theory with r²SCAN. That functional gives this crystal a direct gap of only 0.14 eV, so the permittivity is a rough one, from a coarse k-mesh that avoids the points of high symmetry.", "VASP then ran DD-RSH-CAM on four of the defect's structures and on the perfect cell, with the atoms held. Those are the states that were stable in r²SCAN or might become so, and the hybrid hasn't tested any other charge. The valence-band top is the perfect cell's highest level, moved by r²SCAN's step from its k-point to the true top, and the gap of 0.2 eV is DD-RSH-CAM's by our DFT code. DD-RSH-CAM's share of exact exchange falls from 100% at short range to 5% at long range, which is the inverse of the crystal's electronic permittivity, and is half way between at 0.4 Å.", "Each charge's spin was chosen in PBEsol, at a k-point that splits degenerate levels, so a higher one may be the true one. Only its likeliest places were calculated, so a lower one may have been missed. Only the nearest neighbours are listed, so longer bonds may be left out.", "In our tests on nine oxides of Zn, Cd or main-group metals, DD-RSH-CAM's gap was always wider than the measured one, by 0.7 eV on average. So this gap may be too wide, and levels may lie nearer one edge or both than is given.", "The values leave out spin–orbit coupling.", "The remaining notes are on the crystal's structure and ground state.", "With spin–orbit coupling a gap in r²SCAN is usually too narrow, so it needn't be nearer the real one than the gap without."], "caution": "Some of these results are doubtful; see the notes after them.", "values": {"host_band_gap_eV": 0.19, "stable_charges": [0, -1], "transition_levels": [{"charges": "0/-1", "above_valence_band_eV": 0.06, "below_conduction_band_eV": 0.14}]}, "structure": {"cell": {"a": 4.817}, "sites": [["Ca", "3c", 0, 0.5, 0.5], ["Sn", "1a", 0, 0, 0], ["O", "1b", 0.5, 0.5, 0.5]], "relaxed_in": "r²SCAN", "starting_structure": "a measured one from the Crystallography Open Database"}, "ground_state": {"method": "r²SCAN", "program": "our DFT code", "energy_above_hull_meV_per_atom": 0, "magnetic_order": "none"}, "notes_on_the_results": {"notes": ["As the Fermi level rises through the gap, the defect's charge goes from 0 to −1. (0/−1) lies 0.06 eV above the valence-band top and 0.14 eV below the conduction-band bottom. No positive state was found to be stable in the gap (though the crossing (+1/0) lies only 0.32 eV inside the valence band).", "Counting from the valence-band top, the study from r²SCAN's energies, in HSE06's gap of 0.4 eV, has (0/−1) at 0.06 eV; (−1/−2) at 0.26 eV. That puts (0/−1) 0.31 eV and (−1/−2) 0.11 eV below HSE06's conduction-band bottom. Not all of that study's levels are settled.", "At a charge of 0, it has 1 Sn at 2.64 Å and 5 Ca at 2.86 to 3.21 Å, and one Sn atom has moved 1.3 Å away from it. At a charge of −1, with one unpaired electron and 61% of the atoms' spin on four Sn, it has 1 Sn at 2.67 Å and 6 Ca at 2.88 to 3.26 Å, and one Sn atom has moved 1.3 Å away from it.", "The remaining notes are on the crystal's structure and ground state.", "In r²SCAN, a gap as narrow as this crystal's is often half the real one, or less."]}, "run_times": {"this_property": ["Our DFT code, r²SCAN DFPT permittivity and Born charges with their ground state, 2 runs (5 atoms): 31 s (5×5×5 k-mesh) and 4.3 min (500 k-points, 1,960-point non-uniform k-mesh for the field's response in a reduced basis) on 4 vCPUs (AMD EPYC).", "Our DFT code, RPA@r²SCAN dielectric matrix at one q-point with its ground state (5 atoms, 4 k-points, 1,003 empty bands, 150 eV screening cutoff): 6 s on 16 vCPUs (AMD EPYC).", "Our DFT code, DD-RSH-CAM single point (5 atoms, 128 k-points): 13 s on 16 vCPUs (AMD EPYC).", "Our DFT code, DD-RSH-CAM's screened stand-in single point with band energies, 4 runs (5 atoms, 128 k-points, bands at 2 k-points): 20 to 22 s each on 16 vCPUs (AMD EPYC), summing to 86 s.", "Our DFT code, HSE06 single point (5 atoms, 128 k-points): 9 s on 16 vCPUs (AMD EPYC).", "Our DFT code, HSE06 single point with band energies, 4 runs (5 atoms, 128 k-points, bands at 2 k-points): 16 to 19 s each on 16 vCPUs (AMD EPYC), summing to 69 s.", "Our DFT code, r²SCAN single point with band energies (5 atoms, 256 k-points, bands at 4 k-points): 5 s on 4 vCPUs (AMD EPYC).", "Our DFT code, r²SCAN DFPT Γ-point phonons with their ground state (5 atoms, 5×5×5 k-mesh): 1.7 min on 4 vCPUs (AMD EPYC).", "pydefect, finite-size charge corrections, 44 runs: 2 to 3 s each on 4 vCPUs, summing to 97 s.", "Its runs, timed or not, include those on the perfect crystal, and the semilocal search for the defect's structures."]}}